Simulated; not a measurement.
{"material": "amorphous SiO₂/largely crystalline HfO₂ with an oxide layer of Ta", "family": "dipole layers between amorphous silica and largely crystalline hafnia", "design": {"dopant": "Ta", "codopant": null, "share": 50}, "added_cations_1e14_per_cm2": {"Ta": 7.26}, "method": "Learned potentials made this structure. NEP89 quenched the two films, and PET-MAD relaxed them, and then, with every mass set to 25 u, melted the middle of the stack at 5000 K, held it at 3200 K for 4.5 ps, cooled it to 1400 K in 9 ps and then to 100 K, and relaxed it. r²SCAN at 500 eV (PAW, Γ point, dipole correction) then relaxed it for up to 12 steps, towards 0.12 eV/Å. Atoms tagged 0 stayed where the potentials put them, and those tagged 2 moved as one body. The undoped stacks' and crystalline oxides' values were calculated beforehand in the DFT code, with the same PAW files. A threshold shift is the vacuum step of a blank, which is the same stack with a layer of HfO₂, less this stack's.", "check_against_measurements": "This method missed its check: for six elements, differences between mean shifts were 0.32 V off, where 0.25 was allowed and predicting no change gives 0.44. That supports a large change's direction, and not its size. The other quantities are unchecked.", "limits": "There is no silicon channel, gate metal or fixed charge, and the layer was put at the interface by hand. The potentials have no explicit long-range electrostatics. PET-MAD's energies favour large dipoles more than r²SCAN's do, so it probably exaggerates differences between layers. The slab's free faces can set its gap. The melt's height is fixed by an assumed volume for each oxide, which the added thickness mostly repeats.", "note": "This is one small glass. Its step scatters from glass to glass by 0.6 to 1.2 V, depending on the layer, so only the mean of many is a prediction. A state's shares are as the DFT code divides it among the atoms, and another division would give other shares.", "zero_of_the_shifts": "The blank only adds HfO₂ to HfO₂, which should shift nothing, yet its vacuum step lies 0.26 ± 0.05 V from that of the stack with no layer, for an unknown cause. So the zero of these shifts is unsure by about that much, and those from the blank were mostly more negative than the measured ones. This layer's mean shift is negative from the blank and positive from the stack with no layer, so the calculation doesn't show which way it moves a threshold.", "threshold_shift_of_all_cells_V": {"mean": -0.119, "standard_error": 0.067, "cells": 127, "mean_from_the_stack_with_no_layer": 0.142}, "r2SCAN": {"vacuum_step_hafnia_less_silica_eV": -1.989, "slab_gap_eV": 3.524, "highest_filled_state_shares": {"O": 0.95, "Si": 0.03, "Hf": 0.01, "Ta": 0.02}, "lowest_empty_state_shares": {"O": 0.33, "Si": 0.0, "Hf": 0.04, "Ta": 0.63}, "threshold_shift_V": 0.299, "largest_force_left_eV_per_angstrom": 0.613, "dopants": {"Ta": {"effective_coordination_number": 5.18, "oxygen_bond_angstrom": 1.96, "share_of_its_oxygens_on_Si": 0.13, "share_of_its_oxygens_on_Hf": 0.55}}, "Si_O_Si_bridges": 46, "oxygens_on_one_Si": 4, "O_O_bonds": 0}, "structure_from_the_learned_potentials": {"cell_angstrom": [10.5, 10.5, 30.0], "elements": "O O O O O O O O O Si O O Si Si O Si Si Si O O O O O O O Si O O O O O Si O O O O O O O O O O Si Si Si O Si O O O Si O O O Si Si O O Si Si Si O Si O Si Si O O Si O Si Si O Hf O O O O O O O Hf Hf O O O Hf Hf O Hf O O O Hf Hf O Hf O O O Hf O O O O O O Hf O O O O Hf O O Hf O Hf Hf O O O O Hf O Hf O O O O O Hf O Hf Hf O Hf Hf O Hf O Hf O O Ta O O O O O O O O Ta O Ta Ta Ta O O O O O O O Ta Ta O O O O Ta", "tags": "1001000100101011101011011101100011011110001100100000001011101111101100002221211212211121211222111111121212112122211111221221121112222212212221221111111111111111111111111111", "positions_angstrom": [[2.443, 2.562, 10.374], [7.977, 2.748, 7.006], [0.426, 9.484, 7.589], [2.544, 9.468, 12.878], [2.584, 2.646, 5.879], [4.185, 0.449, 6.34], [9.515, 9.741, 5.402], [1.621, 5.691, 10.016], [2.039, 4.202, 7.905], [7.746, 1.691, 8.202], [0.116, 9.87, 12.388], [6.371, 1.012, 7.745], [2.62, 1.139, 9.606], [0.568, 9.525, 5.962], [9.2, 4.48, 18.47], [5.336, 5.171, 9.845], [1.214, 5.608, 11.574], [9.56, 9.828, 8.376], [6.491, 10.308, 10.322], [1.297, 8.131, 5.465], [8.333, 6.216, 10.267], [4.162, 0.69, 9.748], [8.597, 4.931, 5.765], [8.927, 8.036, 11.997], [7.602, 2.097, 9.776], [2.455, 2.8, 12.0], [0.085, 3.268, 6.377], [6.319, 8.319, 12.789], [5.637, 6.421, 10.876], [8.351, 9.051, 7.621], [9.152, 0.88, 8.206], [5.559, 10.349, 6.998], [3.905, 2.666, 12.698], [10.144, 5.499, 11.827], [2.138, 6.81, 7.641], [1.786, 0.054, 10.492], [9.649, 9.389, 9.91], [6.348, 1.959, 12.047], [1.885, 4.294, 12.26], [9.245, 4.48, 8.349], [2.243, 1.184, 8.031], [7.773, 6.522, 7.716], [8.827, 6.431, 11.789], [2.523, 7.869, 13.182], [9.147, 3.828, 6.84], [1.614, 5.299, 5.582], [5.346, 3.232, 12.222], [8.038, 7.598, 5.379], [1.598, 0.23, 5.629], [6.657, 4.666, 8.976], [1.607, 3.85, 6.387], [4.051, 5.562, 8.899], [10.165, 6.702, 6.745], [6.602, 9.758, 5.858], [7.203, 1.09, 11.001], [1.216, 6.734, 6.306], [1.627, 1.546, 12.646], [1.842, 7.25, 18.881], [5.065, 9.855, 9.753], [2.69, 1.112, 6.462], [5.158, 7.665, 11.815], [1.554, 7.056, 12.198], [9.338, 9.516, 11.495], [4.523, 8.726, 10.757], [1.55, 0.005, 12.116], [8.066, 5.465, 8.896], [5.004, 3.906, 10.784], [8.405, 0.323, 11.764], [8.619, 6.443, 6.343], [5.19, 9.317, 8.23], [2.451, 5.576, 8.653], [8.099, 9.102, 6.009], [5.58, 3.91, 22.803], [4.111, 7.411, 24.191], [2.815, 2.164, 24.566], [4.221, 4.428, 18.776], [5.257, 9.16, 24.616], [6.983, 5.651, 20.888], [9.522, 5.555, 20.763], [8.11, 3.912, 22.613], [6.423, 3.866, 15.721], [6.697, 5.66, 23.094], [1.446, 2.163, 23.091], [9.452, 2.236, 20.403], [1.694, 5.626, 20.92], [4.235, 2.078, 20.116], [1.447, 9.162, 23.088], [0.372, 5.592, 19.223], [0.008, 2.16, 24.617], [2.954, 0.49, 20.493], [8.708, 8.913, 17.265], [2.816, 9.165, 24.563], [2.814, 5.666, 24.565], [4.11, 0.41, 24.193], [8.319, 3.841, 20.446], [1.894, 2.191, 21.026], [3.042, 3.979, 20.538], [1.687, 9.127, 20.871], [4.47, 2.534, 17.188], [4.69, 0.084, 18.199], [5.885, 9.077, 19.187], [2.86, 7.412, 22.606], [10.021, 0.343, 18.25], [5.255, 5.66, 24.616], [6.05, 8.877, 16.867], [8.065, 5.663, 24.57], [6.799, 3.653, 18.897], [8.585, 6.911, 17.151], [0.33, 3.913, 22.804], [6.959, 9.097, 20.966], [0.331, 7.413, 22.803], [0.009, 9.162, 24.616], [9.361, 7.412, 24.196], [10.19, 0.63, 15.736], [6.928, 2.122, 20.95], [5.772, 5.726, 19.26], [5.935, 4.291, 13.267], [0.482, 9.1, 19.147], [4.109, 3.91, 24.194], [8.111, 0.412, 22.612], [9.481, 9.331, 20.533], [8.067, 2.164, 24.571], [8.112, 7.411, 22.612], [8.382, 0.604, 20.525], [4.255, 5.675, 20.863], [6.698, 2.162, 23.096], [4.692, 7.382, 19.043], [4.243, 9.328, 20.502], [7.249, 7.478, 18.995], [2.86, 0.412, 22.607], [5.582, 0.412, 22.804], [9.363, 0.411, 24.195], [0.332, 0.412, 22.8], [1.446, 5.664, 23.09], [3.195, 7.419, 20.473], [5.257, 2.161, 24.621], [6.698, 9.162, 23.093], [5.653, 1.912, 18.752], [5.584, 7.411, 22.803], [9.36, 3.911, 24.198], [8.066, 9.164, 24.569], [8.45, 7.458, 20.59], [2.858, 3.912, 22.61], [0.008, 5.662, 24.618], [8.614, 0.165, 16.651], [7.989, 7.35, 15.279], [7.842, 1.943, 17.023], [4.886, 9.593, 14.71], [8.653, 4.973, 15.75], [7.922, 5.846, 12.972], [2.704, 0.19, 16.038], [1.622, 2.499, 16.879], [1.963, 7.546, 14.693], [1.168, 0.685, 16.984], [0.162, 6.278, 17.009], [7.761, 3.888, 17.033], [1.761, 7.241, 16.544], [6.531, 8.542, 14.702], [7.671, 10.081, 15.08], [3.481, 8.083, 16.863], [2.748, 5.387, 16.488], [5.678, 6.688, 14.848], [1.782, 4.072, 18.872], [0.951, 8.921, 17.044], [7.103, 0.351, 18.929], [4.293, 9.666, 16.488], [6.927, 5.364, 14.531], [9.805, 7.358, 19.033], [6.909, 5.686, 17.469], [1.942, 0.184, 18.77], [3.978, 7.252, 12.844], [3.023, 3.778, 17.362]]}, "structure_after_r2SCAN": {"cell_angstrom": [10.5, 10.5, 30.0], "elements": "O O O O O O O O O Si O O Si Si O Si Si Si O O O O O O O Si O O O O O Si O O O O O O O O O O Si Si Si O Si O O O Si O O O Si Si O O Si Si Si O Si O Si Si O O Si O Si Si O Hf O O O O O O O Hf Hf O O O Hf Hf O Hf O O O Hf Hf O Hf O O O Hf O O O O O O Hf O O O O Hf O O Hf O Hf Hf O O O O Hf O Hf O O O O O Hf O Hf Hf O Hf Hf O Hf O Hf O O Ta O O O O O O O O Ta O Ta Ta Ta O O O O O O O Ta Ta O O O O Ta", "tags": "1001000100101011101011011101100011011110001100100000001011101111101100002221211212211121211222111111121212112122211111221221121112222212212221221111111111111111111111111111", "positions_angstrom": [[2.432, 2.562, 10.366], [7.977, 2.748, 7.006], [0.426, 9.484, 7.589], [2.612, 9.435, 12.743], [2.584, 2.646, 5.879], [4.185, 0.449, 6.34], [9.515, 9.741, 5.402], [1.603, 5.647, 10.01], [2.039, 4.202, 7.905], [7.746, 1.691, 8.202], [0.142, 9.824, 12.36], [6.371, 1.012, 7.745], [2.618, 1.147, 9.594], [0.568, 9.525, 5.962], [9.492, 4.278, 17.984], [5.334, 5.147, 9.812], [1.194, 5.572, 11.566], [9.56, 9.828, 8.376], [6.474, 10.336, 10.35], [1.297, 8.131, 5.465], [8.391, 6.233, 10.239], [4.16, 0.713, 9.75], [8.597, 4.931, 5.765], [8.923, 8.006, 12.022], [7.607, 2.101, 9.776], [2.439, 2.772, 11.987], [0.085, 3.268, 6.377], [6.338, 8.281, 12.647], [5.72, 6.419, 10.758], [8.351, 9.051, 7.621], [9.152, 0.88, 8.206], [5.559, 10.349, 6.998], [3.891, 2.631, 12.688], [10.13, 5.468, 11.87], [2.138, 6.81, 7.641], [1.759, 0.054, 10.437], [9.628, 9.366, 9.91], [6.377, 2.014, 12.059], [1.868, 4.264, 12.266], [9.245, 4.48, 8.349], [2.243, 1.184, 8.031], [7.773, 6.522, 7.716], [8.814, 6.401, 11.782], [2.617, 7.839, 13.009], [9.147, 3.828, 6.84], [1.614, 5.299, 5.582], [5.314, 3.242, 12.207], [8.038, 7.598, 5.379], [1.598, 0.23, 5.629], [6.657, 4.666, 8.976], [1.607, 3.85, 6.387], [4.051, 5.562, 8.899], [10.165, 6.702, 6.745], [6.602, 9.758, 5.858], [7.217, 1.11, 11.014], [1.216, 6.734, 6.306], [1.623, 1.504, 12.62], [2.23, 6.845, 18.471], [5.068, 9.887, 9.738], [2.69, 1.112, 6.462], [5.195, 7.638, 11.666], [1.541, 7.039, 12.143], [9.332, 9.489, 11.499], [4.512, 8.715, 10.676], [1.561, -0.026, 12.058], [8.066, 5.465, 8.896], [4.98, 3.9, 10.764], [8.417, 0.318, 11.764], [8.619, 6.443, 6.343], [5.19, 9.317, 8.23], [2.451, 5.576, 8.653], [8.099, 9.102, 6.009], [5.935, 3.498, 22.342], [4.466, 6.999, 23.729], [3.17, 1.752, 24.104], [4.73, 3.653, 18.232], [5.612, 8.748, 24.154], [7.311, 5.27, 20.445], [9.89, 5.164, 20.344], [8.465, 3.5, 22.152], [6.592, 3.514, 15.403], [7.052, 5.248, 22.632], [1.801, 1.751, 22.629], [9.858, 1.955, 20.031], [2.048, 5.225, 20.481], [4.648, 1.765, 19.959], [1.802, 8.75, 22.627], [0.733, 5.24, 18.796], [0.363, 1.748, 24.156], [3.394, 0.043, 20.006], [9.045, 8.49, 16.965], [3.171, 8.753, 24.102], [3.169, 5.254, 24.103], [4.465, -0.002, 23.732], [8.691, 3.501, 20.018], [2.243, 1.757, 20.549], [3.386, 3.465, 20.096], [2.057, 8.746, 20.438], [4.556, 1.636, 16.755], [4.931, -0.182, 18.356], [6.138, 8.663, 18.804], [3.216, 7.0, 22.144], [10.151, -0.012, 18.19], [5.61, 5.248, 24.154], [6.323, 9.08, 16.65], [8.42, 5.251, 24.108], [7.196, 3.374, 18.485], [8.936, 6.504, 16.754], [0.685, 3.501, 22.342], [7.283, 8.649, 20.491], [0.686, 7.001, 22.341], [0.364, 8.75, 24.154], [9.716, 7.0, 23.734], [10.14, 0.367, 15.693], [7.3, 1.709, 20.419], [6.131, 5.301, 18.792], [5.766, 4.369, 13.245], [0.755, 8.791, 18.844], [4.464, 3.498, 23.732], [8.466, -0.0, 22.15], [9.804, 8.908, 20.265], [8.422, 1.752, 24.109], [8.467, 6.999, 22.15], [8.858, 0.253, 19.998], [4.607, 5.17, 20.259], [7.053, 1.75, 22.634], [5.03, 6.951, 18.564], [4.576, 8.766, 20.219], [7.584, 6.99, 18.521], [3.215, 0.0, 22.146], [5.937, 0.0, 22.342], [9.718, -0.002, 23.733], [0.687, -0.0, 22.338], [1.801, 5.252, 22.628], [3.556, 6.962, 20.047], [5.612, 1.749, 24.159], [7.053, 8.75, 22.632], [5.955, 1.664, 18.5], [5.939, 6.999, 22.341], [9.715, 3.499, 23.736], [8.421, 8.752, 24.107], [8.766, 7.063, 20.15], [3.213, 3.5, 22.148], [0.363, 5.25, 24.157], [8.505, -0.284, 16.561], [8.036, 7.111, 15.064], [7.934, 1.645, 16.654], [5.075, 9.687, 14.597], [8.88, 4.704, 15.325], [7.819, 5.748, 12.857], [2.705, -0.047, 15.614], [1.834, 2.192, 16.477], [2.287, 7.456, 14.556], [1.232, 0.355, 16.666], [0.568, 6.041, 16.597], [8.047, 3.538, 16.577], [2.193, 7.057, 16.359], [6.574, 8.43, 14.541], [7.92, 9.788, 14.808], [3.724, 8.306, 16.743], [3.099, 5.004, 16.152], [5.677, 6.684, 14.823], [2.205, 3.729, 18.411], [1.162, 8.667, 16.781], [7.521, -0.042, 18.444], [4.418, 9.987, 16.315], [6.928, 5.292, 14.493], [10.196, 7.003, 18.692], [7.097, 5.359, 16.858], [2.186, -0.075, 18.395], [4.029, 7.157, 12.663], [3.31, 3.332, 16.867]]}, "run_times": ["melt and quench of 2 cells with the learned potential PET-MAD, 64 runs (172 atoms): 2,169 to 5,211 s each on 4 vCPUs (AMD EPYC, Intel Xeon).", "r²SCAN relaxation, 128 runs (172 atoms): 123 to 933 s each on 16 vCPUs (AMD EPYC, Intel Xeon).", "HSE06 single point, 4 runs (172 atoms): 501 to 856 s each on 16 vCPUs (AMD EPYC, Intel Xeon)."]}